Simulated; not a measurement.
{"formula": "CaMn2O2(PO4)2", "space_group": "Fddd", "property": "electronic permittivity and Born charges", "method": {"name": "HSE06 perturbation theory, with the ions held, on the structure from r²SCAN+U (U = 1.7 eV on Mn), in its magnetic order", "program": "dft", "known_error": "In our tests of HSE06 on 15 magnetic insulators, beside four in which it gave no value or didn't finish, the electronic permittivity was typically 6% from the measured one, and no crystal's mean error was much over 10%, except in two compounds of Eu, whose values were 20 and 51% too high."}, "notes": ["The indices and the reflectance, at normal incidence, hold well below the gap and above the vibrations, and the polarisability is by Clausius and Mossotti's relation. A single permittivity is a mean over directions, and the single index and the reflectance follow from the mean electronic permittivity. The principal indices are listed lowest first, and the birefringence is their spread.", "Tensors have x along a and y in the plane of a and b, and a Born tensor is that of the atom at its site's listed position, with a row for each direction of the field. An element's sites are numbered in the structure's order.", "The structure's stability wasn't tested in HSE06.", "The remaining notes are on the crystal's structure and ground state.", "In our tests on oxides, the gap in r²SCAN with a U missed measured ones by 0.5 eV on average, and was about as often too wide as too narrow.", "r²SCAN+U can choose the wrong magnetic order, or give one to a crystal that really has none."], "caution": "Some of these results are doubtful; see the notes after them.", "structure": {"origin_choice": 2, "cell": {"a": 7.072, "b": 11.303, "c": 15.801}, "sites": [["Ca", "8a", 0.125, 0.125, 0.125], ["Mn", "16d", 0.5, 0.5, 0.5], ["P", "16g", 0.125, 0.125, 0.3351], ["O", "16g", 0.125, 0.125, 0.5401], ["O", "32h", 0.0481, 0.3667, 0.5265], ["O", "32h", 0.1133, 0.015, 0.8576]], "relaxed_in": "r²SCAN+U (U = 1.7 eV on Mn)", "starting_structure": "a calculated one from the Materials Project"}, "values": {"electronic_permittivity": 5.15, "refractive_index": 2.27, "principal_refractive_indices": [1.98, 2.276, 2.523], "birefringence": 0.543, "reflectance_below_the_gap": 0.151, "electronic_polarisability_Å3_per_formula_unit": 21.9, "electronic_permittivity_tensor": [[5.18, 0, 0], [0, 6.37, 0], [0, 0, 3.92]], "born_charges_e": [{"site": "Ca", "mean": 2.62, "tensor": [[2.8, 0, 0], [0, 2.61, 0], [0, 0, 2.47]]}, {"site": "Mn", "mean": 6.24, "tensor": [[6.15, 2.72, 1.42], [3.29, 8.73, 1.68], [0.04, -0.63, 3.83]]}, {"site": "P", "mean": 4.32, "tensor": [[4.36, 0.68, 0], [1.03, 3.75, 0], [0, 0, 4.86]]}, {"site": "O1", "mean": -3.65, "tensor": [[-3.15, -3.73, 0], [-3.69, -6.72, 0], [0, 0, -1.07]]}, {"site": "O2", "mean": -2.1, "tensor": [[-2.88, 0.73, 0.97], [0.96, -1.53, -0.41], [0.91, -0.34, -1.89]]}, {"site": "O3", "mean": -2.01, "tensor": [[-1.5, 0.18, 0.57], [0.17, -2.0, -0.82], [0.49, -0.82, -2.54]]}]}, "ground_state": {"method": "r²SCAN+U", "program": "dft", "energy_above_hull_meV_per_atom": 90, "magnetic_order": "antiferromagnetic"}, "notes_on_the_results": {"notes": ["Where the gap without exact exchange is narrow or closed, as it is here, HSE06's electronic permittivity can be far off."]}, "run_times": {"this_property": ["HSE06 single point (30 atoms, 32 k-points, spin-polarised): 7.3 min on 16 vCPUs (Intel Xeon).", "HSE06 DFPT permittivity and Born charges with their ground state (30 atoms, 32 k-points, spin-polarised): 71 min on 32 vCPUs (Intel Xeon).", "Together these used 40 vCPU-hours."]}}